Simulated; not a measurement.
{"formula": "BrF4·2HF", "space_group": "Pc", "property": "electric field gradients and quadrupole couplings", "method": {"name": "r²SCAN+rVV10", "program": "dft", "known_error": "In our tests on 74 crystals, none a known magnet or with a U, 83 quadrupole couplings lay typically 10% from the measured ones, but small ones can be far off, and in four salts with nearly degenerate d orbitals Fe's Mössbauer splittings were mostly 1.6 to 3 times too large."}, "notes": ["The gradients are for atoms at rest. Vzz is the tensor's principal value of largest size. A coupling is the size of eQVzz/h, for the isotope's tabulated quadrupole moment Q (Stone, IAEA, INDC(NDS)-0833, 2021). A site's number counts its element's sites in the structure's order.", "The gradients are those of the magnetic state, whose order, uneven filling of the orbitals or slight distortion can give a site a gradient or an asymmetry that the structure's symmetry forbids. Where it makes a site's atoms differ, the largest is given. An NQR line leaves out the hyperfine field of that order, which would split it.", "Our tests had no ²H.", "The remaining notes are on the crystal's structure and ground state.", "r²SCAN+rVV10 can choose the wrong magnetic order, or give one to a crystal that really has none."], "caution": "The crystal's structure or ground state is in some doubt; see the notes after the results.", "values": {"sites": {"H1": {"Vzz_1e21_V_per_m2": 2.97, "asymmetry": 0.04, "isotope": "2H", "quadrupole_coupling_size_MHz": 0.205, "highest_NQR_line_MHz": 0.156}, "H2": {"Vzz_1e21_V_per_m2": 2.82, "asymmetry": 0.04, "isotope": "2H", "quadrupole_coupling_size_MHz": 0.195, "highest_NQR_line_MHz": 0.148}, "Br": {"Vzz_1e21_V_per_m2": -94.9, "asymmetry": 0.0, "Vzz_axis": "at 82° to its shortest bond (to F)", "isotope": "79Br", "quadrupole_coupling_size_MHz": 708, "highest_NQR_line_MHz": 354}, "F1": {"Vzz_1e21_V_per_m2": 19.1, "asymmetry": 0.28}, "F2": {"Vzz_1e21_V_per_m2": 22.9, "asymmetry": 0.14}, "F3": {"Vzz_1e21_V_per_m2": 21.8, "asymmetry": 0.17}, "F4": {"Vzz_1e21_V_per_m2": 22.7, "asymmetry": 0.15}, "F5": {"Vzz_1e21_V_per_m2": 22.1, "asymmetry": 0.16}, "F6": {"Vzz_1e21_V_per_m2": 19.6, "asymmetry": 0.3}}}, "structure": {"cell": {"a": 4.225, "b": 4.133, "c": 12.975, "beta": 98.52}, "sites": [["H", "2a", 0, 0.1216, 0], ["H", "2a", 0.0739, 0.3757, 0.5038], ["Br", "2a", 0.496, 0.2931, 0.2439], ["F", "2a", 0.1963, 0.4249, 0.0148], ["F", "2a", 0.2607, 0.1312, 0.3383], ["F", "2a", 0.3911, 0.066, 0.6635], ["F", "2a", 0.6855, 0.4248, 0.8414], ["F", "2a", 0.8189, 0.3732, 0.168], ["F", "2a", 0.879, 0.0777, 0.4908]], "relaxed_in": "r²SCAN+rVV10", "starting_structure": "a calculated one from the Alexandria database"}, "ground_state": {"method": "r²SCAN+rVV10", "program": "dft", "energy_above_hull_meV_per_atom": 69, "magnetic_order": "antiferromagnetic"}, "notes_on_the_results": {"notes": ["Among the atoms of Br, Vzz lies along 2 different directions.", "By Löwdin's projections, Br's p orbital along the axis of Vzz holds 1.54 electrons, and the two across it 0.82 each on average. These counts move charge from anions to cations, so they compare only between sites with like neighbours, and to about 0.03 electron. In our tests such counts followed large changes of a gradient, but not always those of about 10%.", "The remaining notes are on the crystal's structure and ground state.", "The crystal's relaxation began in space group P2_1/c with 18 atoms in the primitive cell, and didn't keep that symmetry.", "Against the structure on which the magnetic orders were first compared, the lowest one's relaxation shifts atoms by up to 0.25 Å.", "Where a spin is spread over several atoms, as here, the gap in r²SCAN+rVV10 was typically about half of HSE06's in our tests."]}, "run_times": {"this_property": ["r²SCAN+rVV10 single point with electric field gradients (36 atoms, 84 k-points, spin-polarised): 63 s on 16 vCPUs (Intel Xeon).", "r²SCAN+rVV10 single point (36 atoms, 84 k-points, spin-polarised): 71 s on 16 vCPUs (Intel Xeon).", "Together these used 36 vCPU-minutes."]}}